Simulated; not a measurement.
{"formula": "CsRb3K4Br8", "space_group": "R-3m", "property": "effective masses", "method": {"name": "r²SCAN+rVV10 without spin–orbit coupling or phonons, as the bare bands' conductivity masses, averaged over each edge's carriers at 300 K", "program": "The DFT code and BoltzTraP2 26.3.1", "known_error": "We have no test on bands as narrow as its holes', whose masses depend strongly on the functional, and whose real carriers often hop as small polarons, while in our tests the electrons' masses of 12 semiconductors were 8% off HSE06's."}, "notes": ["A carrier's mass is the harmonic mean over directions.", "The distance to the next band is the least at one k-point, among the states within 0.1 eV of the edge.", "The calculated cell is nearly 4 copies of a smaller one. That folds the bands, so the next band can be the same one, brought from another wavevector.", "The remaining notes are on the crystal's structure and ground state.", "The gap of a halide in r²SCAN+rVV10 is typically 25 to 35% too narrow, by our tests."], "structure": {"cell": {"a": 9.514, "c": 23.474}, "sites": [["Cs", "3a", 0, 0, 0], ["Rb", "9e", 0.5, 0, 0], ["K", "3b", 0, 0, 0.5], ["K", "9d", 0.5, 0, 0.5], ["Br", "6c", 0, 0, 0.2458], ["Br", "18h", 0.1631, 0.8369, 0.5772]], "relaxed_in": "r²SCAN+rVV10", "starting_structure": "a calculated one from the Alexandria database"}, "values": {"electron_mass_mₑ": 0.39, "electron_density_of_states_mass_mₑ": 0.38, "effective_density_of_conduction_states_at_300_K_per_cm3": 5.9e+18, "distance_to_the_next_conduction_band_eV": 0.92, "hole_mass_mₑ": 3.6, "hole_masses_by_direction_mₑ": {"in the ab plane": 3.6, "along c": 3.8}, "hole_density_of_states_mass_mₑ": 5.6, "effective_density_of_valence_states_at_300_K_per_cm3": 3.4e+20, "distance_to_the_next_valence_band_eV": 0.0}, "ground_state": {"method": "r²SCAN+rVV10", "program": "dft", "energy_above_hull_meV_per_atom": 14, "magnetic_order": "none"}, "run_times": {"this_property": ["r²SCAN+rVV10 single point with band energies, 5 runs (16 atoms, 16 k-points): from 8 s (bands at 16 k-points) to 26 s (bands at 320 k-points) on 16 vCPUs, summing to 90 s.", "BoltzTraP2, band interpolation and Boltzmann transport (16 atoms, 18 bands, 176 irreducible k-points): 6 s on 4 vCPUs (AMD EPYC).", "Together these used 24 vCPU-minutes."]}}